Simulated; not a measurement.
{"formula": "Ce2PaO6", "space_group": "P-3m1", "property": "relaxed structure and formation energy", "method": {"name": "r²SCAN", "program": "dft", "known_error": "On compounds of Pa to Cm in our tests, with or without rVV10, it missed over 50 measured formation enthalpies by 0.07 to 0.08 eV per atom and 147 volumes by 2.2% on average. Its competing phases and elements may have used any of our builds. Put on one zero, their energies agreed within 0.13 meV per atom in nine of ten, but about one magnetic run in fifty ended in another state."}, "notes": ["A learned potential took the relaxation's first steps, and DFT finished it. No distortion of lower symmetry was looked for, except any that an order of spins or orbitals brings, so the crystal may be unstable against one.", "The values with spin–orbit coupling rest on a further run, with no atom moved and the spins started along c. All the others leave it out. With Pa to Cm we haven't tested the coupling's effect on the formation energy against measurement, and it can differ much between functionals and between programs.", "The hull is built from a list of measured and predicted phases of these elements, in the same method. Most of those were relaxed by a learned potential and then loosely by DFT, which in a few left the potential's cell as it was.", "In our tests the cohesive energies of Th to Cm missed by up to 1 eV per atom.", "A label such as O1 counts that element's sites, in the structure's order.", "The formation energy is relative to fcc Ce, tetragonal Pa and O₂ molecules.", "Few compounds of Pa have been made, so a missing competing phase is likelier than usual.", "r²SCAN leaves the 4f electron of trivalent Ce at the Fermi level, which can make an insulator a metal. A partly filled 4f shell has several states in r²SCAN, and a calculation can end in one that is up to 0.1 eV per atom above the lowest.", "Protactinium has no stable isotope, so this crystal is radioactive.", "Without a U, r²SCAN can turn an insulating oxide or halide with moments into a metal.", "r²SCAN can give a metal moments that are too large, or that the real one lacks, and can choose the wrong order.", "The moment on Ce is the spin alone, without the orbital moment, which opposes the spin and is usually larger."], "caution": "Some of these results are doubtful; see the notes after them.", "values": {"formation_energy_eV_per_atom": -3.912, "energy_above_hull_meV_per_atom": 0, "cohesive_energy_eV_per_atom": 7.4, "band_gap_eV": 0.0, "states_at_fermi_level_per_eV_per_atom": 0.61, "unenhanced_sommerfeld_coefficient_mJ_per_K2_per_mol_of_atoms": 1.43, "density_g_per_cm3": 8.18, "volume_Å3_per_atom": 13.7, "magnetic_order": "ferromagnetic", "kind_of_order_is_decided_in_this_method": false, "net_moment_μB_per_formula_unit": 1.0, "formation_energy_with_spin_orbit_eV_per_atom": -3.925, "band_gap_with_spin_orbit_eV": 0.0, "states_at_fermi_level_with_spin_orbit_per_eV_per_atom": 0.61, "dimensions_of_bonding": 3, "is_polar": false, "nearest_neighbours_Å": {"Pa–O": 2.17, "Ce–O": 2.36}, "neighbours": {"Ce": "8 O (4 at 2.36, 3 at 2.45 and 1 at 2.53 Å) [CeO₈ cube]", "Pa": "8 O (2 at 2.17 and 6 at 2.33 Å) [PaO₈ cube]", "O1": "1 Pa at 2.17 Å and 3 Ce at 2.45 Å", "O2": "3 Pa at 2.33 Å and 1 Ce at 2.53 Å", "O3": "4 Ce at 2.36 Å"}, "shortest_distances_of_other_pairs_Å": {"Ce–Ce": 3.82, "Pa–Pa": 3.88, "Ce–Pa": 3.88}, "lowest_mixture_of_other_formulas": [{"formula": "Ce3Pa2O10", "space_group": "P-1", "share_of_atoms": 0.556, "formation_energy_eV_per_atom": -3.943, "structure_is_by_analogy": true}, {"formula": "Ce3PaO8", "space_group": "Pm-3m", "share_of_atoms": 0.444, "formation_energy_eV_per_atom": -3.87, "structure_is_from": "Alexandria"}], "energy_above_that_mixture_meV_per_atom": -1}, "structure": {"cell": {"a": 3.883, "c": 9.441}, "sites": [["Ce", "2d", "1/3", "2/3", 0.336], ["Pa", "1a", 0, 0, 0], ["O", "2c", 0, 0, 0.2302], ["O", "2d", "1/3", "2/3", 0.0682], ["O", "2d", "1/3", "2/3", 0.5865]], "relaxed_in": "r²SCAN", "before_relaxation": {"source": "a guess, made by putting other elements into another crystal's structure, and relaxing or resizing it with learned potentials", "space_group": "P-3m1", "cell": {"a": 3.878, "c": 9.437}, "sites": [["Ce", "2d", "1/3", "2/3", 0.3359], ["Pa", "1a", 0, 0, 0], ["O", "2c", 0, 0, 0.2308], ["O", "2d", "1/3", "2/3", 0.0688], ["O", "2d", "1/3", "2/3", 0.5872]]}}, "notes_on_the_results": {"notes": ["The states at the Fermi level are averaged over about 0.1 eV. Its bands overlap so little that this average may be what gives it most of them, so they and the Sommerfeld coefficient are only rough.", "Through its 8 O, Ce shares edges with 9 Ce and 3 Pa. Through its 8 O, Pa shares edges with 6 Ce and 6 Pa.", "Another structure of this formula, one built by analogy in space group Immm, lies 3 meV per atom below the crystal, which counts as a tie, and has nearly the same volume.", "The relaxed crystal is itself among the listed phases, one built by analogy with a form of Ce₂ThO₆.", "The magnetic order is undecided, since the lowest states are too close to rank with confidence.", "Any gap is under 0.05 eV, as the valence and conduction bands touch or nearly do."]}, "run_times": {"relaxation_and_ground_state": ["The learned potential PET-MAD, first guess at the structure, which DFT may not use (9 atoms): 10 s on 4 vCPUs (AMD EPYC).", "r²SCAN single point, 9 runs (9 atoms): from 10 s (243 k-points, light settings) to 33 s (144 k-points, spin-polarised, light settings) on 4 vCPUs (Intel Xeon), summing to 2.7 min.", "r²SCAN single point, 11 runs (spin-polarised): from 12 s (18 atoms, 144 k-points, light settings) to 4.5 min (36 atoms, 288 k-points) on 16 vCPUs (Intel Xeon), summing to 8.3 min.", "r²SCAN relaxation, 2 runs (spin-polarised): 19 s (9 atoms, 400 k-points, 7 steps) and 8.2 min (36 atoms, 288 k-points, 6 steps) on 16 vCPUs (Intel Xeon).", "r²SCAN single point (9 atoms, 144 k-points, spin-polarised, light settings): 2.4 min on 4 vCPUs (Intel Xeon).", "r²SCAN single point with band energies, 3 runs (9 atoms, 1,152 k-points, spin-polarised): from 16 s (bands at 41 k-points) to 24 s (bands at 235 k-points) on 16 vCPUs (Intel Xeon), summing to 63 s.", "r²SCAN single point with density of states (9 atoms, 144 k-points, 1,152-point k-mesh for the density of states, spin-polarised): 20 s on 16 vCPUs (Intel Xeon).", "r²SCAN+SOC single point with density of states (9 atoms, 144 k-points, 1,152-point k-mesh for the density of states): 2.1 min on 16 vCPUs (Intel Xeon).", "Together these used 5.8 vCPU-hours."]}}